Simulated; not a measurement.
{"film": "amorphous In₂O₃", "defect": "one added H", "method": "Plane-wave PAW DFT in VASP 6.6.1, with the potentials In_d, Ga_d_GW, Zn, O and H, at 450 eV, in a periodic amorphous cell of about 72 metal atoms, made self-consistent at the one k-point (¼, ¼, ¼). Each run begins with a rough one in PBEsol, which in a charged cell gives a BRMIX warning, as it starts from neutral atoms. Every run is a single point at a structure that r²SCAN relaxed in our DFT code, in a cell that a learned potential had quenched. A defect's structure is a minimum from a search about one site. It needn't be the lowest there, nor its charge the stable one. The cell has one defect for about 100 O, and a uniform background cancels any charge. Its O are matched to the perfect film's by the least movement, which also names any vacant site, and a distance from the defect is from the nearest of that site and its H. r²SCAN and LAK are meta-GGAs, and HSE06 is a screened hybrid. A shift is a core electron's binding energy, as XPS sees it, less its element's mean in the perfect cell. An initial-state shift has no hole, and is that of the depth of r²SCAN's 1s level, for the metals too. A shift with the hole comes from the cost in total energy of taking an electron from one atom's O 1s, In 3d, Ga 2p or Zn 2p shell and out of the cell, while the valence electrons relax, without spin, and the atoms and the other core electrons are held. That cost less the 1s level's depth is set against its mean over eight O, or two atoms of that metal, drawn at random from the perfect cell, and the difference is added to the initial-state shift. A defect's cell is aligned with the perfect one on the levels of the half of the atoms that lie furthest from the defect. The atoms described are any hydroxyl's O, the nearest metal to any H on metal and, where electrons are trapped, the nearby metal or pair of metals whose spheres gain most s electrons in r²SCAN. Beside an H, those must also match the metals that hold the electrons in our DFT code. If that leaves no O or no metal, the most changed one is added, which is that within 4 Å whose 1s level the defect moves most, up or down. In, Ga and Zn count as bonded to O within 2.65, 2.35 and 2.5 Å, and to H within 2.45, 2.2 and 2.25, and H to O within 1.3.", "film's_making": "The film is modelled by 7 cubic, periodic and stoichiometric cells of 180 atoms, with no surface and no hydrogen of their own. A learned potential cooled each from a melt, at 30 K/ps from 1,900 to 700 K, at no pressure. Most compositions were cooled more slowly, but those like this one then tend to crystallise. 5 more of this film's cells were dropped for beginning to crystallise. r²SCAN relaxed the cells to zero pressure, though a cube keeps a shear stress of about 1 GPa, and aged them: it put a vacancy (neutral, and +2) or a proton at each O, or a hydride beside each metal atom, relaxed, undid that and relaxed again, and kept any form that was over 0.04 eV lower with no O–O or metal–metal bond. A wider search can still find lower ones. A sputtered or ALD film isn't made so, and its structure may differ.", "known_errors": "An initial-state shift can have the wrong sign beside a defect: in our first 450 or so defects, r²SCAN's hole added 0.4 to 1.0 eV at a hydroxyl, and took 0.3 to 1.0 eV from a metal with trapped electrons, 0.2 ± 0.1 from a hydride's metal and 0.1 ± 0.2 from an O beside a vacancy. Beside a charged defect that was alone, with no free carriers, the shifts would be roughly 0.2 eV higher for each positive charge and lower for each negative one, which can be 100% of them, and that isn't added. The few drawn atoms leave the zero of the shifts with a hole unsure by about 0.04 eV, or 8% of a shift of 0.5 eV. In five defects' cells, a cutoff of 600 eV or four k-points moved r²SCAN's shifts by at most 0.01 eV, or 2% of their mean size. Between gases, such shifts were within about 5% of those of PySCF with all electrons, though each metal had only two or three gases. No larger cell was tried, and no second code has repeated a film.", "lab_check": "Against hydroxyls' measured O 1s shifts in eight crystalline hydroxides and oxyhydroxides, r²SCAN's were 14% (0.16 eV) off on average, mostly too small, which passes our bar of 25%. LAK's and HSE06's were 12% off. In amorphous InGaZnO₄, ZnGa₂O₄ and ZnAl₂O₄, seven separations of O 1s from a metal's line, less the same in that metal's own oxide, were 92% (0.23 eV) off in r²SCAN, which misses that bar, though the sources themselves scatter by 0.1 to 0.3 eV. The shifts of metal–metal bonds in GaSe and InSe had the right sign and were 33% too small, but are too few for a test. No shift at a vacancy or a hydride was checked.", "series": "XPS shifts: added H atoms in amorphous In₂O₃", "cell": {"name": "cell 6, site 78", "atoms_with_no_defect": "In72 O108", "side_Å": 13.45, "film's_density_g/cm³": 6.77}, "charge": "−1", "hydrogen_is": "a hydroxyl", "atoms_within_4_Å_of_the_defect_or_described_below,_by_their_numbers_in_this_cell,_xyz_in_Å": "H 180: 0.00 0.00 0.00; O 120: 0.29 -0.70 0.70; O 151: -0.53 1.21 -0.58; In 53: 1.86 0.74 1.44; In 7: -1.98 0.27 -1.79; O 132: 2.23 1.57 -0.48; O 129: -2.43 -1.35 -0.50; In 64: 1.07 -2.62 0.29; In 18: -1.27 2.26 1.19; In 65: -1.85 -1.59 1.50; O 78: 1.53 -1.97 -1.72; O 105: -2.13 0.37 2.18; In 33: 2.48 0.07 -1.86; O 162: 0.36 1.86 2.48; In 44: -0.20 2.94 -1.73; O 144: -0.22 -2.73 2.17; O 103: -3.07 1.91 -0.08; O 174: -1.30 1.75 -3.13; O 123: 1.40 0.31 -3.59; O 97: -1.32 -1.02 -3.49; In 59: 4.07 -1.37 0.63", "about_this_form": ["A wider search in r²SCAN has since found a lower form at this site and charge.", "In r²SCAN this form's highest filled level lies over the conduction edge or within 0.3 eV of it, so in a larger cell the band may take its electrons.", "Its H is bonded as at charge +1, and metals nearby trap the two further electrons. Except in Ga-rich films with no In, such forms nearly always lie over their site's form at +1 in HSE06, even with the Fermi level at the conduction edge.", "The film doesn't go back once this defect is undone, so its changes include a lasting rearrangement."], "atoms": [{"line": "O 1s of atom 120", "is": "a hydroxyl's O", "neighbours_(and_how_many_O_each_metal_has)": "In at 2.11 Å (5 O), In at 2.25 Å (4 O), In at 2.46 Å (5 O); H at 1.027 Å", "from_the_defect_Å": 1.03, "in_the_perfect_film": "In at 2.06 Å (5 O), In at 2.15 Å (5 O), In at 2.20 Å (5 O), In at 2.33 Å (6 O)", "moved_from_there_Å": 1.94, "initial-state_shift_in_r²SCAN_eV": 0.39, "of_which_the_change_from_the_perfect_film_eV": -0.1, "shift_with_the_hole_eV": {"r²SCAN": 0.63, "LAK": 0.69, "HSE06": 0.56}}, {"line": "In 3d of atom 59", "is": "a metal with a share of the trapped electrons", "neighbours": "O at 2.09, 2.14, 2.21 and 2.22 Å; nearest metal In at 3.16 Å", "from_the_defect_Å": 4.34, "in_the_perfect_film": "O at 2.08, 2.11, 2.15, 2.15 and 2.19 Å; nearest metal In at 3.20 Å", "moved_from_there_Å": 0.24, "s_electrons_gained_in_r²SCAN": 0.09, "initial-state_shift_in_r²SCAN_eV": 0.4, "of_which_the_change_from_the_perfect_film_eV": 0.13, "shift_with_the_hole_eV": {"r²SCAN": -0.32, "LAK": -0.38, "HSE06": -0.4}}, {"line": "In 3d of atom 53", "is": "a metal with a share of the trapped electrons", "neighbours": "O at 2.12, 2.14, 2.22 and 2.25 Å; nearest metal In at 3.16 Å", "from_the_defect_Å": 2.46, "in_the_perfect_film": "O at 2.06, 2.06, 2.06, 2.21 and 2.36 Å; nearest metal In at 3.10 Å", "moved_from_there_Å": 0.64, "s_electrons_gained_in_r²SCAN": 0.07, "initial-state_shift_in_r²SCAN_eV": 0.39, "of_which_the_change_from_the_perfect_film_eV": 0.04, "shift_with_the_hole_eV": {"r²SCAN": -0.41, "LAK": -0.46, "HSE06": -0.48}}], "other_atoms_within_4_Å": {"columns": "the atom (and its neighbours), its distance from the defect in Å, its initial-state shift in r²SCAN, and the change in that from the perfect film, in eV", "rows": ["O 151 (In3, was In4) 1.44 -0.29 -0.04", "In 7 (6 O) 2.68 -0.15 -0.17", "O 132 (In3, was In4) 2.77 -0.29 -0.14", "O 129 (In4) 2.82 0.10 -0.13", "In 64 (5 O) 2.84 0.39 0.13", "In 18 (6 O) 2.85 0.06 -0.01", "In 65 (5 O, was 4 O) 2.87 0.45 -0.15", "O 78 (In4) 3.03 0.49 0.22", "O 105 (In4) 3.07 0.42 -0.04", "In 33 (5 O, was 6 O) 3.10 0.16 -0.08", "O 162 (In4) 3.12 0.04 -0.24", "In 44 (5 O, was 6 O) 3.42 0.00 -0.07", "O 144 (In4, was In3) 3.50 -0.03 -0.07", "O 103 (In4) 3.62 0.19 -0.24", "O 174 (In4) 3.82 -0.31 -0.14", "O 123 (In3) 3.86 -0.40 0.04", "O 97 (In4) 3.87 0.03 0.03"]}, "initial-state_shifts_in_r²SCAN_of_the_cell's_107_O_other_than_a_hydroxyl's": {"mean_change_from_the_perfect_film_of_the_11_within_4_Å_eV": -0.07, "greatest_eV": {"here": 0.69, "at_the_same_sites_in_the_perfect_film": 0.74}, "number_over_+0.8_eV": {"here": 0, "at_the_same_sites_in_the_perfect_film": 0}}, "rough_addition_to_the_shifts_beside_the_defect_if_it_were_alone,_with_no_background_or_free_carriers,_as_a_point_charge_in_the_film's_calculated_static_permittivity_eV": -0.16, "mean_seconds_for_one_hole_on_16_vCPUs,_with_the_last_two_starting_from_r²SCAN's_orbitals": {"the start in PBEsol": 250, "r²SCAN": 385, "LAK": 562, "HSE06": 2370}, "run_times": ["r²SCAN ground state, with core levels and field gradients, in VASP, 2 runs (180 to 181 atoms): 427 to 550 s each on 16 vCPUs (AMD EPYC, Intel Xeon).", "single points with a core hole in r²SCAN, then LAK, then HSE06, in VASP, 3 runs (181 atoms): 3,372 to 3,844 s each on 16 vCPUs (AMD EPYC, Intel Xeon).", "LAK ground state, with core levels and field gradients, in VASP (181 atoms): 843 s on 16 vCPUs (Intel Xeon).", "HSE06 ground state, with core levels and field gradients, in VASP (181 atoms): 3,204 s on 16 vCPUs (AMD EPYC)."]}